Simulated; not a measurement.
{"formula": "Na4Mn3TiS8", "space_group": "R-3m", "property": "magnetocrystalline anisotropy and orbital moments", "method": {"name": "r²SCAN with spin–orbit coupling, in the projected form, by second variation, summed by tetrahedra, without the spins' canting", "program": "dft", "known_error": "On 20 ferromagnetic metals in our tests, given their measured structures and orders, it had the measured easy direction for 16 and the anisotropy constant within a factor of two for 10, but another order can reverse its sign. r²SCAN has no unique form for spins that can tilt. On 60 random magnets with small cells, in the DFT code but with smearing, older PAW data and coarser k-meshes, the spin–orbit part in its multicollinear form, which we trust less, differed from the projected form's by a median of 21%, and had the other sign for 6."}, "notes": ["These values belong to the calculated collinear order, which may well not be the real one, and another order would have others.", "The anisotropy is for 0 K, and includes the dipolar energy.", "An element's sites are numbered as they come in the structure.", "The remaining notes are on the crystal's structure and ground state.", "Without a U, r²SCAN can turn an insulating sulfide or selenide with moments into a metal, as r²SCAN did GaV₄S₈ in our tests, though most such metals had no gap in HSE06 either.", "r²SCAN can give a metal moments that are too large, or that the real one lacks, and can choose the wrong order."], "caution": "The crystal's structure or ground state is in some doubt; see the notes after the results.", "structure": {"cell": {"a": 7.274, "c": 19.513}, "sites": [["Na", "3a", 0, 0, 0], ["Na", "9e", 0.5, 0, 0], ["Mn", "9d", 0.5, 0, 0.5], ["Ti", "3b", 0, 0, 0.5], ["S", "6c", 0, 0, 0.2331], ["S", "18h", 0.1627, 0.8373, 0.5699]], "relaxed_in": "r²SCAN", "starting_structure": "a calculated one from the Alexandria database"}, "values": {"anisotropy_constant_MJ_per_m3": 0.036, "anisotropy_energy_meV_per_magnetic_atom": 0.023, "easy_axis": "[110]", "hard_axis": "[−1 1 −0.38]", "direction_is_clear_of_the_k_point_error": true, "spin_magnetisation_T": 0.15}, "ground_state": {"method": "r²SCAN", "program": "dft", "energy_above_hull_meV_per_atom": 14, "magnetic_order": "ferrimagnetic", "kind_of_order_is_decided_in_this_method": false}, "notes_on_the_results": {"notes": ["In the calculated order, spins are opposed in 2/3 of the Mn–Mn pairs at 3.64 Å. The real crystal's pattern can be another.", "Spin–orbit coupling is added to the collinear state by second variation. In r²SCAN the spin moments within atomic spheres are Mn 3.83 and −3.98; S2 0.02 and −0.05 μB.", "The easiest direction is [110]. Spins along [−0.91 0.91 1] cost 0.0226 meV per magnetic atom more, and along [−1 1 −0.38], the hardest, 0.2187. The barrier between the first two is K = 0.0365 MJ/m³, to within about 0.0017 from the k-points and how they are summed. The order has less symmetry than the crystal, and these directions are for one of its domains.", "In meV per magnetic atom, the energy along [−0.91 0.91 1] less that along [110] is made of −0.0008 from spin–orbit coupling in second variation with smearing, +0.0000 from removing the smearing and +0.0233 from the dipolar fields between the atoms (without a sample's shape). Half the change in each element's spin–orbit energy is Na +0.0001, Mn +0.0026, Ti +0.0022, S −0.0056. That splits what two elements cause together equally between them, and would add up to the first part if second order were exact.", "Orbital moments projected on orthogonalised (Löwdin) atomic orbitals are all under 0.002 μB.", "The anisotropy field 2|K|/M would be 0.62 T and the hardness 1.44, but no field, magnetic hardness or energy product is given as a value where μ₀M is under 0.2 T.", "The dipolar part is summed over the spin density of the run without spin–orbit coupling. It leaves out each atom's field on itself, taking an atom to be all the points that lie nearest to it. With touching spheres as the atoms, it would be +0.0217 meV per magnetic atom, in place of +0.0233.", "In its projected form, r²SCAN sees the spin density only along the direction that is being tested, so a tilt of the spins away from that direction has no exchange field. Symmetry lets the spins cant when they lie along some of these directions. The projected form leaves out the energy of that canting, which can exceed the whole anisotropy, and reverse its sign.", "The finest k-mesh has 1,000 points. The directions' energies are summed on it by tetrahedra, which have no smearing but converge more slowly with the k-mesh. The density, the spin and orbital moments and the elements' shares have a Gaussian smearing of 0.1 eV. The PAW data and the cutoff, of 528 eV, are the defaults of the DFT code.", "The remaining notes are on the crystal's structure and ground state.", "The magnetic order is undecided, since the lowest states are too close to rank with confidence.", "In its magnetic order, a distortion strains the crystal by up to 2.0% and shifts atoms by up to 0.07 Å, which is averaged out in the structure that is given."]}, "run_times": {"this_property": ["r²SCAN single point (16 atoms, 5×5×5 k-mesh, spin-polarised): 21 s on 8 vCPUs (Intel Xeon).", "NumPy and SciPy, dipolar sum over the spin density: 8 s on 8 vCPUs (Intel Xeon).", "r²SCAN single point with force-theorem magnetic anisotropy, continued from the converged state (16 atoms, 5×5×5 k-mesh, 10×10×10 k-mesh for the non-self-consistent bands, spin-polarised): 3.4 min on 8 vCPUs (Intel Xeon).", "Together these used 31 vCPU-minutes."]}}